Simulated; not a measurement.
{"formula": "CuZnCr4Se8", "space_group": "F-43m", "property": "surface energy and work function", "of": {"face": "(1 1 1)", "terminations": ["Cr, with Cu at 0.73 Å beneath it as cut", "Zn, with 4 Se at 0.83 Å beneath it as cut"]}, "method": {"name": "r²SCAN on a slab", "program": "dft", "known_error": "In our r²SCAN tests on four faces of Fe and Ni, work functions were 0.25 to 1.0 eV too low, and Fe's mean surface energy matched measurement; other magnets' are untested."}, "notes": ["The slab was started in the crystal's magnetic order, and no other was tried at the face.", "The surface stress is rough: in our test on one face of a metal, it went from 0.8 to 1.9 N/m with the mesh and the thickness.", "The moments are sizes, for each element's outermost atoms, however deep those lie. Each is within a sphere whose radius is about 0.4 of its atom's shortest bond, so a change in that bond at the face changes the value by that alone.", "The cut breaks 6.3 Cr–Se (2.54 Å), 2.1 Cu–Se (2.40 Å) and 2.1 Zn–Se (2.43 Å) bonds per nm², for the two new faces together.", "The slab's two sides differ, so its energy and stress are their means, and any pair of numbers is in the order of the terminations.", "The slab is bare and stoichiometric. A learned potential (PET-OMat) chose its cut and starting positions, from which r²SCAN relaxed it, with its middle held. A reconstruction may have been missed, and no other thickness was tried.", "The remaining notes are on the crystal's structure and ground state.", "Without a U, r²SCAN can turn an insulating sulfide or selenide with moments into a metal, as r²SCAN did GaV₄S₈ in our tests, though most such metals had no gap in HSE06 either.", "r²SCAN can give a metal moments that are too large, or that the real one lacks, and can choose the wrong order."], "caution": "Some of these results are doubtful; see the notes after them.", "structure": {"cell": {"a": 10.459}, "sites": [["Cu", "4a", 0, 0, 0], ["Zn", "4c", 0.25, 0.25, 0.25], ["Cr", "16e", 0.6265, 0.6265, 0.6265], ["Se", "16e", 0.3843, 0.3843, 0.3843], ["Se", "16e", 0.8677, 0.8677, 0.8677]], "relaxed_in": "r²SCAN", "starting_structure": "a calculated one from the Materials Project", "slab": {"atoms": 28, "thickness_A": 12.1, "surface_cell": {"a": 7.4, "b": 7.4, "gamma": 120.0}}}, "values": {"mean_surface_energy_J_per_m2": 0.77, "work_function_eV": [3.94, 6.21], "mean_tensile_surface_stress_averaged_over_directions_N_per_m": -0.1, "outer_atoms_move_out_from_slab_middle_A": [{"Cr": -0.28}, {"Zn": -1.11}], "moment_within_spheres_of_topmost_atoms_μB": [{"Cr": 3.28}, {"Cr": 2.85}], "their_moment_within_spheres_in_the_crystal_μB": [{"Cr": 2.9}, {"Cr": 2.9}]}, "ground_state": {"method": "r²SCAN", "program": "dft", "energy_above_hull_meV_per_atom": 5, "magnetic_order": "ferromagnetic"}, "notes_on_the_results": {"notes": ["Relaxing moves Zn atoms by up to 1.1 Å, so the values are of a face that has rearranged, and may no longer end as it was cut.", "Another cut of this face gives 0.78 J/m², as the mean of its two sides.", "The remaining notes are on the crystal's structure and ground state.", "The ground state's Fermi level lies about 0.3 eV below a gap of about 0.6 eV, with 1 hole between them for every 14 atoms."]}, "run_times": {"this_property": ["The learned potential PET-OMat, first guess at the structure, which DFT may not use (14 atoms): 12 s on 4 vCPUs (AMD EPYC).", "The learned potential PET-OMat, screening and relaxations of candidate slabs, 3 runs (at most 96 atoms): from 85 s (1 face) to 3.8 min (7 faces) on 16 vCPUs (AMD EPYC), summing to 6.8 min.", "r²SCAN relaxation in a fixed cell, 5 runs (spin-polarised, cell with vacuum): from 49 s (28 atoms, 25 k-points, 5 steps) to 4.3 min (56 atoms, 15 k-points, 6 steps) on 16 vCPUs, summing to 14 min.", "r²SCAN single point, 9 runs (spin-polarised): from 78 s (14 atoms, 864 k-points) to 4.4 min (28 atoms, 440 k-points) on 16 vCPUs, summing to 23 min.", "Together these used 12 vCPU-hours.", "These runs were for 5 cuts of its faces together."]}}